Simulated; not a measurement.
{"formula": "BaAg(CO3)2", "space_group": "C2/c", "property": "magnetic ground state among collinear orders", "method": {"name": "r²SCAN", "program": "dft", "known_error": "On insulators without a U in our tests, it told rightly whether a magnet has a net moment or is an antiferromagnet in 124 of 135, missed measured ordered moments by 0.4 μB on average, and gave an order to 9 of 22 that really have none. Its competing phases and elements may have used one too. Put on one zero, their energies agreed within 0.13 meV per atom in nine of ten, but about one magnetic run in fifty ended in another state."}, "notes": ["The moments are spins alone, and a site's is that within a sphere whose radius is about 0.4 of its atom's shortest bond.", "A label such as O3 counts that element's sites, in the structure's order."], "caution": "Some of these results are doubtful; see the notes after them.", "values": {"magnetic_order": "antiferromagnetic", "kind_of_order_is_decided_in_this_method": true, "net_moment_μB_per_formula_unit": 0.0, "site_moments_μB": {"Ag": [0.38, -0.38], "O3": [0.11, -0.11]}, "list_of_orders": [{"order": "spins opposed in half of the Ag–Ag pairs at 3.82 Å, none at 5.48 Å and half at 6.40 Å", "energy_meV_per_magnetic_atom": -0.2}, {"order": "the ground state's order (spins opposed in all of the Ag–Ag pairs at 3.82 Å, none at 5.48 Å and all at 6.40 Å)", "energy_meV_per_magnetic_atom": -0.2}, {"order": "parallel spins", "energy_meV_per_magnetic_atom": 0}, {"order": "spins opposed in none of the Ag–Ag pairs at 3.82 Å, half at 5.48 Å and half at 6.40 Å", "energy_meV_per_magnetic_atom": 2.2}]}, "structure": {"cell": {"a": 8.801, "b": 9.306, "c": 6.507, "beta": 104}, "sites": [["Ag", "4e", 0, 0.1065, 0.25], ["Ba", "4e", 0, 0.6662, 0.25], ["C", "8f", 0.2224, 0.3682, 0.3239], ["O", "8f", 0.1383, 0.5775, -0.0655], ["O", "8f", 0.1383, 0.0863, 0.6731], ["O", "8f", 0.1776, 0.2566, 0.201]], "relaxed_in": "r²SCAN", "starting_structure": "a calculated one from the Alexandria database"}, "ground_state": {"method": "r²SCAN", "program": "dft", "energy_above_hull_meV_per_atom": 34}, "notes_on_the_results": {"notes": ["By their coarse meshes of k-points, the list's energies can be several meV off.", "The crystal's relaxation moved far from the starting structure.", "Spins are opposed in all of the Ag–Ag pairs at 3.81 Å and in none at 5.49 Å. The spins form alternating (1 0 −1) layers, 2.9 Å apart.", "This is the lowest state found from 17 collinear starts. The list's distances and energies, per Ag, are from rougher runs with fewer k-points, on the structure relaxed from parallel spins. With the two compared states relaxed and with the full k-points, this state lies 3.5 meV per Ag below parallel spins. The order that is lowest in the list has no final run to set against this one, so the pattern of the opposed spins is in doubt. The list leaves out further states, from +2.2 up.", "Without a U, the gap in r²SCAN of a compound with moments on an open d shell can be several times too narrow."]}}